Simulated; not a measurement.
{"formula": "LaIr2Al3", "space_group": "Cmcm", "property": "optical response and colour of a metal", "method": {"name": "r²SCAN", "program": "dft", "known_error": "In our tests on 21 metals, its reflectance near 633 nm missed the measured one by 4 percentage points in the median, but by 19 to 28 in copper, TiN and AuAl₂, and in an earlier test by 38 in VN."}, "notes": ["The spectrum is that of independent particles, without local fields or spin–orbit coupling. The free electrons' damping isn't calculated, but taken as 0.1 eV. The transitions between bands are smeared by 0.1 eV, and their lifetimes, which would smooth peaks and dips, are left out.", "A reflectance is a flat surface's at normal incidence, and the colour is that of its mirror reflection in daylight. They and ε are means over polarisations. The film is free-standing and has that mean ε, and the sunlight is AM1.5G. The sphere is far smaller than the wavelength, and a value for a range is a mean over photon energy.", "r²SCAN misplaces the f levels of La, so the transitions from or to them are unreliable.", "The lowest plasmon is taken as the first energy at which ε₁ rises through zero with an ε₂ under 2, or under 5 if that zero is sharp. The strongest peak of energy loss can lie far higher. Over 8 eV ε₁ often grazes zero, so the plasmon can be many eV wide, and another zero could have counted. Its energy hasn't been tested against measurement."], "structure": {"cell": {"a": 10.018, "b": 7.897, "c": 5.601}, "sites": [["La", "4c", 0, 0.1497, 0.25], ["Ir", "8e", 0.2946, 0, 0], ["Al", "4c", 0, 0.5529, 0.25], ["Al", "8g", 0.1893, 0.7782, 0.25]], "relaxed_in": "r²SCAN", "starting_structure": "a calculated one from the Alexandria database"}, "values": {"unscreened_plasma_energy_of_free_electrons_eV": 3.96, "least_unscreened_plasma_energy_over_polarisations_eV": 3.56, "polarisation_of_plasmon_and_onset": "along c", "lowest_plasmon_eV": 16.02, "interband_onset_eV": null, "reflectance_percent": {"450 nm": 42, "550 nm": 49, "633 nm": 57, "650 nm": 57}, "permittivity_at_633_nm": {"ε1": -5.7, "ε2": 15}, "interband_ε2": {"0.5 eV": 46, "0.75 eV": 46, "1 eV": 45, "1.25 eV": 29, "1.5 eV": 20, "2 eV": 14, "3 eV": 8.1, "5 eV": 8.7}, "plasmonic_quality_−ε1/ε2_at_633_nm": 0.39, "colour_CIELAB": {"L*": 76, "a*": 2, "b*": 9, "C*": 9}, "sunlight_absorbed_by_an_opaque_piece_percent": 43, "daylight_through_a_10_nm_film_percent": 35, "width_of_hyperbolic_range_eV": 0.0, "absorption_of_a_small_sphere_in_water_um2_per_um3": {"400 to 700 nm": 22, "700 to 1350 nm": 5.9}, "mean_interband_ε2_from_800_to_2500_nm": 38}, "ground_state": {"method": "r²SCAN", "program": "dft", "energy_above_hull_meV_per_atom": 11, "magnetic_order": "none"}, "notes_on_the_results": {"notes": ["The free electrons' plasma energy is 3.96 eV (3.6 along a, 4.1 along b and 4.2 along c). The plasmon is given for light polarised along c, where the crystal conducts best. That polarisation's ε₁ first rises through zero at 1.43 eV, but with an ε₂ of 14 that is too damped to count as a plasmon. The lowest zero that is sharp, or has little loss, is the plasmon at 16.02 eV.", "For light polarised along c, the ε₂ of the transitions between bands is already over 1 at 0.3 eV, the lowest energy that is looked at, so no onset is given. A clear window, in which it stays under 1 just above the plasmon, is looked for only where the plasmon lies under 5 eV.", "At 633 nm, by axis, ε is −6.3 + 16i along a, −10 + 16i along b and −0.30 + 12i along c. Depending on the polarisation, it reflects 59% along a, 66% along b and 46% along c, a contrast of 20 points.", "The absorption of a small sphere of it in water has no strong, clear peak between 0.5 and 5 eV, but rises to 49 μm² per μm³ by 5 eV. The sphere's plasmon needs ε₁ near −3.5 and a small ε₂.", "From 4.54 eV to 5.90 eV, ε₁ is negative for one polarisation and positive for another, and that is the widest of several such stretches. But to count as hyperbolic it has to be larger in size than ε₂ in both, and no such range is 0.05 eV wide. Within that stretch it comes nearest at 5.54 eV, where ε is 0.68 + 7.4i along a, −1.4 + 7.9i along b and 2.3 + 14i along c."]}, "run_times": {"this_property": ["r²SCAN single point with independent-particle optics (12 atoms, 288 k-points, 109 empty bands, k·p interpolation between the k-points): 44 min on 4 vCPUs (AMD EPYC)."]}}